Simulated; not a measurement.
{"formula": "ZrO2", "space_group": "Pnma", "property": "phonon spectrum", "method": {"name": "harmonic phonons by finite displacements in r²SCAN", "program": "The DFT code for the forces and phonopy 4.13 for the interpolation, with our own scripts for the force constants and sums", "known_error": "In our tests of r²SCAN on insulators without moments, the highest optical frequency at Γ, without any longitudinal shift, was typically 1.3% from the measured one (91 crystals) and the entropy at 298 K 1.2% (62), with nine in ten within about 6 and 4%, but one soft polar mode was 30% too low."}, "notes": ["The force constants are from frozen waves at 9 distinct wavevectors, on a superlattice that is at least 12 Å across.", "The LO–TO splitting is from Born charges and ε∞ found by perturbation theory with r²SCAN.", "The optical frequencies at Γ are without the shift of the longitudinal modes.", "The sums over the modes are given whether or not the crystal survives to each temperature, and leave out anharmonicity and thermal expansion.", "An instability between the calculated wavevectors could be missed, as could a weak one to a uniform strain.", "The Debye temperature is that of a Debye spectrum with the same mean frequency, and can lie far from the usual one, which rests on the sound waves.", "The dispersion's lines are in the reciprocal axes of the conventional cell, and run from Γ up to the wave that doubles the primitive cell. A point with * is interpolated, which is least sure for the lowest branches, and can make a real mode imaginary. At ζ = 0 the longitudinal modes have their shift for that direction.", "Wavevectors q are in the reciprocal axes of the conventional cell.", "The remaining notes are on the crystal's structure and ground state.", "A real form can lie above another if it is made at high pressure or temperature. DFT can also misrank two forms, as r²SCAN puts rutile above anatase, and hcp Co above bcc.", "The gap in r²SCAN is typically 20 to 30% too narrow, by our tests."], "values": {"has_imaginary_modes": false, "highest_frequency_cm-1": 721, "optical_frequencies_at_gamma_cm-1": [101, 123, 164, 167, 195, 199, 208, 234, 290, 306, 316, 331, 343, 348, 354, 382, 384, 394, 421, 422, 464, 486, 503, 520, 520, 528, 534, 559, 579, 602, 654, 676, 710], "highest_longitudinal_frequency_at_gamma_cm-1": 721, "frequencies_at_zone_boundary_cm-1": {"q = (1/2, 0, 0)": [65, 65, 90, 90, 139, 139, 166, 166, 207, 207, 259, 259, 326, 326, 334, 334, 356, 356, 384, 384, 392, 392, 487, 487, 507, 507, 529, 529, 531, 531, 601, 601, 660, 660, 714, 714], "q = (1/2, 0, 1/2)": [101, 101, 118, 118, 143, 143, 176, 176, 231, 231, 268, 268, 319, 319, 368, 368, 372, 372, 381, 381, 436, 436, 442, 442, 509, 509, 515, 515, 541, 541, 591, 591, 678, 678, 691, 691], "q = (0, 0, 1/2)": [106, 106, 115, 115, 144, 144, 175, 175, 215, 215, 275, 275, 315, 315, 355, 355, 387, 387, 392, 392, 425, 425, 458, 458, 501, 501, 521, 521, 527, 527, 592, 592, 668, 668, 701, 701], "q = (0, 1/2, 1/2)": [143, 143, 163, 163, 183, 183, 202, 202, 232, 232, 296, 296, 336, 336, 353, 353, 372, 372, 411, 411, 437, 437, 448, 448, 464, 464, 484, 484, 543, 543, 581, 581, 629, 629, 685, 685], "q = (0, 1/2, 0)": [153, 153, 168, 168, 187, 187, 209, 209, 230, 230, 247, 247, 329, 329, 338, 338, 339, 339, 374, 374, 423, 423, 456, 456, 483, 483, 532, 532, 548, 548, 550, 550, 641, 641, 700, 700], "q = (1/2, 1/2, 0)": [161, 161, 161, 161, 196, 196, 196, 196, 250, 250, 250, 250, 335, 335, 335, 335, 367, 367, 367, 367, 427, 427, 427, 427, 497, 497, 497, 497, 546, 546, 546, 546, 681, 681, 681, 681], "q = (1/2, 1/2, 1/2)": [162, 162, 162, 162, 190, 190, 190, 190, 266, 266, 266, 266, 356, 356, 356, 356, 399, 399, 399, 399, 422, 422, 422, 422, 467, 467, 467, 467, 563, 563, 563, 563, 666, 666, 666, 666]}, "dispersion_cm-1": {"(ζ, 0, 0)": {"ζ = 0": [0, 0, 0, 101, 123, 164, 167, 197, 199, 208, 234, 290, 306, 331, 343, 348, 352, 354, 382, 384, 394, 422, 462, 464, 503, 520, 520, 528, 534, 559, 579, 602, 654, 667, 710, 721], "ζ = 1/4*": [34, 50, 72, 92, 115, 165, 167, 183, 194, 225, 230, 281, 312, 331, 341, 341, 354, 354, 383, 385, 390, 407, 472, 483, 499, 516, 521, 529, 533, 548, 590, 603, 655, 665, 710, 719], "ζ = 1/2": [65, 65, 90, 90, 139, 139, 166, 166, 207, 207, 259, 259, 326, 326, 334, 334, 356, 356, 384, 384, 392, 392, 487, 487, 507, 507, 529, 529, 531, 531, 601, 601, 660, 660, 714, 714]}, "(0, ζ, 0)": {"ζ = 0": [0, 0, 0, 101, 123, 164, 167, 195, 199, 208, 234, 290, 316, 331, 343, 348, 354, 382, 384, 394, 421, 422, 464, 486, 491, 503, 520, 520, 534, 559, 579, 602, 654, 676, 690, 710], "ζ = 1/4*": [95, 104, 128, 164, 164, 167, 204, 220, 224, 250, 261, 281, 303, 318, 333, 338, 346, 348, 350, 396, 404, 422, 430, 483, 487, 502, 517, 523, 532, 561, 566, 581, 656, 670, 686, 708], "ζ = 1/2": [153, 153, 168, 168, 187, 187, 209, 209, 230, 230, 247, 247, 329, 329, 338, 338, 339, 339, 374, 374, 423, 423, 456, 456, 483, 483, 532, 532, 548, 548, 550, 550, 641, 641, 700, 700]}, "(0, 0, ζ)": {"ζ = 0": [0, 0, 0, 101, 123, 164, 167, 195, 199, 208, 235, 290, 306, 316, 331, 348, 348, 354, 384, 394, 421, 422, 464, 486, 503, 520, 520, 528, 534, 541, 579, 602, 653, 676, 707, 710], "ζ = 1/4*": [52, 52, 106, 127, 145, 158, 160, 177, 196, 227, 239, 299, 312, 324, 337, 348, 349, 376, 383, 392, 411, 428, 483, 483, 495, 509, 516, 518, 532, 536, 583, 600, 655, 678, 704, 705], "ζ = 1/2": [106, 106, 115, 115, 144, 144, 175, 175, 215, 215, 275, 275, 315, 315, 355, 355, 387, 387, 392, 392, 425, 425, 458, 458, 501, 501, 521, 521, 527, 527, 592, 592, 668, 668, 701, 701]}}, "density_of_states": {"bin_width_cm-1": 40, "percent_of_modes": [0, 1, 3, 7, 9, 6, 5, 4, 12, 8, 7, 6, 9, 7, 5, 1, 6, 5]}, "mean_frequency_cm-1": 383, "mean_frequency_by_element_cm-1": {"Zr": 232, "O": 458}, "debye_temperature_of_the_mean_frequency_K": 734, "widest_gap_cm-1": 26, "branch_groups": [{"branches": 32, "range_cm-1": [0, 603], "kinetic_energy_percent": {"O": 63, "Zr": 37}}, {"branches": 4, "range_cm-1": [629, 721], "kinetic_energy_percent": {"O": 94}}], "zero_point_energy_meV_per_atom": 71.2, "vibrational_free_energy_meV_per_atom": {"50 K": 71, "100 K": 70, "200 K": 64, "298 K": 50, "600 K": -26, "1000 K": -183}, "vibrational_entropy_J_per_K_mol_atoms": {"50 K": 0.6, "100 K": 3.0, "200 K": 9.9, "298 K": 16.4, "600 K": 31.2, "1000 K": 43.3}, "isochoric_heat_capacity_J_per_K_mol_atoms": {"50 K": 1.6, "100 K": 6.0, "200 K": 14.1, "298 K": 18.6, "600 K": 23.0, "1000 K": 24.2}, "isochoric_specific_heat_at_298_K_J_per_g_K": 0.452, "mean_on_site_force_constant_N_per_m": {"Zr": 360, "O": 217}, "rms_displacement_along_one_axis_at_298_K_Å": {"Zr": 0.056, "O": 0.069}, "rms_displacement_along_one_axis_at_0_K_Å": {"Zr": 0.032, "O": 0.052}, "rms_displacement_by_axis_at_298_K_Å": {"Zr": {"a": 0.057, "b": 0.054, "c": 0.056}, "O": {"a": 0.07, "b": 0.068, "c": 0.068}}}, "measured": ["Measured on ZrO2 (phase not stated): heat capacity 18.7 J/(K·mol of atoms) (300 K, tabulated as constant-volume specific heat).", "Measured on ZrO2 (phase not stated): heat capacity 56.05 J/(mol K) (298 K).", "Measured on ZrO2 (phase not stated): heat capacity 55.5 J/(mol K), or 18.5 J/(K·mol of atoms) (293 K).", "Measured on ZrO2 (monoclinic, P21/c): highest zone-centre phonon 753 cm⁻¹ (powder, Raman spectroscopy).", "Measured on ZrO2 (phase not stated): standard entropy 50.4 J/(mol K), or 16.8 J/(K·mol of atoms) (298 K).", "Measured on ZrO2 (phase not stated): standard entropy 12.03 cal/(mol K) (298 K).", "Measured on ZrO2 (baddeleyite, P21/c): standard entropy 50.36 J/(mol K) (298.15 K).", "Measured on ZrO2 (fluorite, Fm-3m): zone-centre LO phonon 680 cm⁻¹."], "structure": {"cell": {"a": 7.677, "b": 3.446, "c": 5.418}, "sites": [["Zr", "4c", 0.1693, 0.25, 0.1446], ["O", "4c", 0.3565, 0.25, 0.8703], ["O", "4c", 0.3901, 0.25, 0.392]], "relaxed_in": "r²SCAN", "starting_structure": "a calculated one from the Alexandria database"}, "ground_state": {"method": "r²SCAN", "program": "dft", "energy_above_hull_meV_per_atom": 27, "magnetic_order": "none"}, "notes_on_the_results": {"notes": ["The zone's boundary is listed only where a wave doubles the cell. The softest mode there has 74% of its kinetic energy on Zr and 26% on O, and moves the atoms mostly along c.", "The remaining notes are on the crystal's structure and ground state.", "The crystal lies 27 meV per atom above another structure of this formula, a measured one (COD 2300296) in space group P2_1/c."]}, "run_times": {"this_property": ["r²SCAN single point, 13 runs (12 atoms, 128 k-points): 11 to 20 s each on 4 vCPUs (AMD EPYC), summing to 4.0 min.", "r²SCAN single point, 56 runs: from 10 s (24 atoms, 64 k-points) to 31 s (48 atoms, 32 k-points) on 16 vCPUs, summing to 15 min.", "r²SCAN DFPT permittivity and Born charges with their ground state (12 atoms, 60 k-points, further k-points of its own for the field's response): 9 s on 16 vCPUs (AMD EPYC).", "phonopy, phonon spectrum and thermal properties from given force constants (12 atoms): 3 s on 4 vCPUs (AMD EPYC).", "phonopy, phonon density of states from given force constants (12 atoms): 2 s on 4 vCPUs (AMD EPYC).", "phonopy, phonon dispersion from given force constants (12 atoms): 2 s on 4 vCPUs (AMD EPYC).", "Together these used 4.4 vCPU-hours."]}}